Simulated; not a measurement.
{"formula": "Ti6Pd5Al", "space_group": "Immm", "property": "Bader charges", "method": {"name": "r²SCAN, with Bader's analysis of the density", "program": "our DFT code", "known_error": "In our tests on over 100 crystals, our DFT code's and VASP's mean charges of an element differed by 0.01 e in the median, and by about 0.3 e at most, in perchlorates, where our DFT code's match a calculation with all the electrons."}, "notes": ["Sites are numbered by element in the order of the structure's list, and are given only where an element's atoms differ by 0.05 e or more.", "A Bader charge is not an oxidation state: in a salt it's usually smaller, and in an alloy it also counts how the atoms share the space.", "Our own script averages the atoms' charges, and gives any maximum of the density on a bond between two like atoms of a non-metal or metalloid to those atoms.", "Electrons between the atoms, as in an electride, count as an atom's unless the density has a maximum there.", "The remaining notes are on the crystal's structure and ground state.", "r²SCAN can give a metal moments that are too large, or that the real one lacks, and can choose the wrong order."], "values": {"mean_charges_e": {"Ti": 1.16, "Pd": -1.46, "Al": 0.31}, "charges_of_unlike_sites_e": {"Pd1": -1.28, "Pd2": -1.28, "Pd3": -1.73}, "mean_basin_volumes_Å3": {"Ti": 11.2, "Pd": 21.1, "Al": 13.8}}, "structure": {"cell": {"a": 3.947, "b": 7.967, "c": 11.852}, "sites": [["Ti", "4g", 0, 0.2397, 0], ["Ti", "8l", 0, 0.2561, 0.3318], ["Pd", "2b", 0, 0.5, 0.5], ["Pd", "4i", 0, 0, 0.1714], ["Pd", "4j", 0.5, 0, 0.3423], ["Al", "2c", 0.5, 0.5, 0]], "relaxed_in": "r²SCAN", "starting_structure": "a calculated one from the Alexandria database"}, "ground_state": {"method": "r²SCAN", "program": "our DFT code", "energy_above_hull_meV_per_atom": 42, "magnetic_order": "antiferromagnetic"}, "run_times": {"this_property": ["Our DFT code, r²SCAN single point with Bader charges (24 atoms, 270 k-points, spin-polarised): 62 s on 16 vCPUs (AMD EPYC)."]}}